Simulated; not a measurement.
{"step": "SiCl3I* → SiCl2I* + Cl*", "face": "TaSi₂(10-12)", "about": "Part of a network of reactions for the thermal atomic layer deposition of TaSi2 on itself. The slab was cut from the crystal at rev-vdW-DF2's lattice (a = 4.800, c = 6.586 Å), and is 7.6 Å thick, with its lowest 52% of atoms held and Si outermost. In rev-vdW-DF2 it had the lowest surface energy of 24 endings of 6 low-index faces that aren't polar, each in its smallest cell, at chemical potentials midway between those of the film's equilibria with its two neighbouring solids. In rev-vdW-DF2's tests of this slab with Cl, CO and an adatom, a finer k-mesh than the energies' moved an energy of adsorption by up to 0.009 eV (0.6%), a wider cell (where the site was the same) by 0.01 eV (0.7%), and more held layers by 0.06 eV (3.8%), where the percentages are of those energies' mean size.", "method": "Plane-wave PAW DFT in our DFT code. rev-vdW-DF2 made the structures and vibrations, from starts that learned potentials proposed, and r²SCAN+rVV10, optB88-vdW and RPBE are single points on those structures. optB88-vdW is close kin to rev-vdW-DF2, so their agreement shows little, and RPBE has no dispersion, so it binds large fragments too weakly. A star marks what is adsorbed. Each fragment is alone in its cell on a clean face, where a film that grows is crowded and rough. Energies are electronic, with no zero-point energy unless they say so. The slab is Ta27Si60, with its lowest 45 atoms held, in a cell of 1.53 nm² by 27.5 Å, with a dipole correction. Its k-mesh is 2×2 shifted for structures and 3×3 shifted for energies, which are extrapolated from a Gaussian smearing of 0.2 eV. Each energy had a search for lower electronic states. rev-vdW-DF2's also tested for a magnet, and the other methods have spin only where it found one. Wavenumbers are with the slab held still, so by the reduced mass the stretch of a bond to one of its atoms is too low, by up to about half where that atom is much the lighter. Reactants and products are each at their lowest found, and apart, from runs that aren't among those timed here. For a metal complex that any cycle doses, a whole silane, H2, O2, O3 and N2O, that is only among the forms in which it lands from the gas. Free molecules and solids were relaxed in rev-vdW-DF2 too, in cells and meshes of their own, and each method has one cutoff for them and the slab. Atoms count as bonded within 1.22 times the sum of their covalent radii plus 0.1 Å, and hollows of different stacking aren't told apart.", "search": "The learned potential PET-MAD began 36 scans and 80 guesses with the bonds half made, and refined the lowest, which it also tried at 24 other places. Another learned potential climbed from 32 copies of the lowest tops. DFT tried 2 of the lowest paths, and a lower one may exist. Moves between sites and conformers are taken to be faster than the step. One calculator jumped between all these structures, which is the likely cause of any warning on its trajectory's energy.", "known_errors": ["Against 15 barriers of small molecules on Ru, Rh, Ir and NiAl, derived from measurements (three are those of functionals that match molecular beams, one of them RPBE), the mean absolute error was 0.41 eV (46% of the mean size) in rev-vdW-DF2, 0.50 (55%) in r²SCAN+rVV10, 0.35 (39%) in optB88-vdW and 0.16 (18%) in RPBE. On average rev-vdW-DF2 put the 7 from the gas 0.56 eV (77%) too low, the 5 splittings on the surface 0.29 eV (31%) too low and the 3 recombinations 0.28 eV (22%) too high. In rev-vdW-DF2, 29 differences between them of over 0.2 eV (0.87 on average) were 58% off, and 86% had the right sign. So rev-vdW-DF2 missed our pass mark (0.2 eV and 25%, with differences under 50% off and 85% right in sign). RPBE met it. Trends between faces are barely tested. No measured case had a halogen, a precursor or a large ligand, or was on Mo or a silicide.", "A random 162 steps were searched again on PET-MAD alone, about three times as hard and from another seed. In rev-vdW-DF2 its top was over 0.1 eV lower (about 14% of a typical barrier) in 24, and that much higher in 11. Only 10 of the lower ones were converged saddles that lead to the products, and those were at most 0.5 eV lower.", "As a test of the program alone, VASP made r²SCAN+rVV10 single points on the same structures for 1099 steps of smaller fragments without spin. Its barriers differed from our DFT code's by a mean 0.004 eV (0.6% of their mean size), and by at most 0.03."], "outcome": "The top is a saddle that was converged on DFT's forces, with a negative curvature along its mode. DFT relaxations from its two sides gave the structures before and after it. Those could stop at 0.05 eV/Å, so either may be a shelf and no true minimum.", "top_above_the_reactants_eV": {"rev-vdW-DF2": 0.41, "r²SCAN+rVV10": 0.5, "optB88-vdW": 0.46, "RPBE": 0.69, "range": "0.28 eV, 54% of their mean size (0.09 eV without RPBE)"}, "top_above_the_free_molecule_eV": {"rev-vdW-DF2": -0.08, "r²SCAN+rVV10": 0.0, "optB88-vdW": -0.14, "RPBE": 0.95, "range": "1.09 eV, 373% of their mean size (0.14 eV without RPBE)", "signs": "differ, but only by RPBE's"}, "reaction_energy_eV": {"rev-vdW-DF2": -1.34, "r²SCAN+rVV10": -1.31, "optB88-vdW": -1.19, "RPBE": -0.76, "range": "0.58 eV, 50% of their mean size (0.15 eV without RPBE)", "signs": "agree"}, "rates": {"about": "By transition-state theory, at kT/h over the highest in free energy of the top and the two sides, with no tunnelling, diffusion or count of equivalent paths. Where two fragments meet, a constant is per site, and is to be multiplied by both coverages. The adsorbate's atoms vibrate harmonically on a rigid slab, with imaginary modes and those under 50 cm⁻¹ raised to that, which understates the entropy of what is loosely bound.", "°C": [200, 300, 400], "forward": {"rev-vdW-DF2_zero_point_change_to_the_top_eV": -0.02, "rev-vdW-DF2_prefactor_over_the_top_at_300_°C_per_s": "2.0e+12", "log10_rate_constant_per_s": {"rev-vdW-DF2": [8.1, 8.9, 9.4], "r²SCAN+rVV10": [7.2, 8.1, 8.7], "optB88-vdW": [7.6, 8.4, 9.0], "RPBE": [5.1, 6.4, 7.3], "range": [3.0, 2.5, 2.1], "range_without_RPBE": [0.9, 0.8, 0.7]}}, "backward": {"rev-vdW-DF2_zero_point_change_to_the_top_eV": 0.0, "rev-vdW-DF2_prefactor_over_the_top_at_300_°C_per_s": "3.2e+12", "log10_rate_constant_per_s": {"rev-vdW-DF2": [-6.2, -3.0, -0.7], "r²SCAN+rVV10": [-6.8, -3.5, -1.1], "optB88-vdW": [-5.2, -2.1, 0.1], "RPBE": [-3.0, -0.3, 1.6], "range": [3.8, 3.2, 2.7], "range_without_RPBE": [1.6, 1.4, 1.2]}}, "from_the_gas": {"about": "Of an ideal gas that is trapped at every collision, and then either leaves or takes this step, on 15 sites a nm².", "collisions_per_site_and_s_at_10_Pa": [5000.0, 4500.0, 4200.0], "log10_chance_per_collision": {"rev-vdW-DF2": [-4.0, -4.0, -3.9], "r²SCAN+rVV10": [-4.9, -4.7, -4.5], "optB88-vdW": [-3.4, -3.4, -3.5], "RPBE": [-15.0, -13.1, -11.7], "range": [11.6, 9.7, 8.2], "range_without_RPBE": [1.5, 1.3, 1.0]}}}, "in_rev-vdW-DF2": {"apart": {"SiCl3I*": "no bond to the slab", "Cl*": "Cl to 1 Si and 1 Ta", "SiCl2I*": "Si to 1 Ta; I to 1 Si and 1 Ta"}, "along_the_path": {"before": {"eV_against_the_top_on_the_structures_mesh": -0.38, "parting_Cl1–Si2_Å": 2.04, "bonded": "no bond to the slab"}, "top": {"eV_against_the_top_on_the_structures_mesh": 0.0, "parting_Cl1–Si2_Å": 2.17, "bonded": "Cl to 1 Ta"}, "after": {"eV_against_the_top_on_the_structures_mesh": -1.1, "parting_Cl1–Si2_Å": 3.6, "bonded": "Cl to 1 Si and 1 Ta; Si to 1 Si"}}, "at_the_top": {"bonds_to_the_slab_Å": {"Cl1–Ta(s)": [2.76]}, "own_bonds_Å": {"Cl1–Si2": 2.17, "Si2–Cl3": 2.07, "Si2–Cl4": 2.08, "Si2–I5": 2.47}, "bader_charge_e": -0.21, "bader_charges_e": {"Cl1": -0.71, "Si2": 2.29, "Cl3": -0.71, "Cl4": -0.71, "I5": -0.36}, "work_function_eV": {"clean": 4.94, "with_it": 5.03}, "d_band_centre_of_the_bonded_atoms_when_clean_eV": 0.62, "largest_move_of_a_slab_atom_Å": 0.14, "wavenumbers_cm-1": "86i 12 29 40 46 63 91 113 142 168 210 262 411 473 523", "structure_Å": "Cl1 0.00 0.00 2.02; Si2 1.01 -1.69 2.91; Cl3 3.07 -1.65 2.78; Cl4 0.70 -1.11 4.88; I5 -0.14 -3.88 2.87; Ta(s) -0.34 -0.37 -0.70"}}, "notes": ["SiCl3I* is taken as it lands from the gas, with no full bond from its Si to the slab. A form with one may be much lower, and may be the one in which it lands on another face.", "In RPBE the reactant lies above the free molecule at this structure, so that method's rates here mean little."], "run_times": ["a search for a fragment's poses with the learned potential PET-MAD (92 atoms): 588 s on 16 vCPUs (AMD EPYC).", "a search for a step's saddles with the learned potential PET-MAD (92 atoms): 4,031 s on 16 vCPUs (AMD EPYC).", "rev-vdW-DF2 search for a saddle and its ends in our DFT code, with the learned potential PET-MAD choosing the steps (92 atoms): 1,285 s on 16 vCPUs (AMD EPYC).", "rev-vdW-DF2 relaxation of a slab in our DFT code (87 atoms): 36 s on 16 vCPUs (AMD EPYC).", "rev-vdW-DF2 single point on a slab in our DFT code, with a search for lower electronic states, 3 runs (87 to 92 atoms): 43 to 578 s each on 16 vCPUs (AMD EPYC).", "r²SCAN+rVV10 single point on a slab in our DFT code, with a search for lower electronic states, 2 runs (87 to 92 atoms): 309 to 348 s each on 16 vCPUs (AMD EPYC).", "optB88-vdW single point on a slab in our DFT code, with a search for lower electronic states, 2 runs (87 to 92 atoms): 106 to 166 s each on 16 vCPUs (AMD EPYC).", "RPBE single point on a slab in our DFT code, with a search for lower electronic states, 2 runs (87 to 92 atoms): 67 to 105 s each on 16 vCPUs (AMD EPYC).", "searches for saddles and their ends with a learned potential, and not DFT (92 atoms): 8 s on one shared H100.", "rev-vdW-DF2 force constants of an adsorbate by finite differences in our DFT code (92 atoms): 951 s on 16 vCPUs (AMD EPYC)."]}